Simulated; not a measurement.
{"formula": "Zr8Cu3Ag", "space_group": "P4/mmm", "property": "optical response and colour of a metal", "method": {"name": "r²SCAN", "program": "dft", "known_error": "In our tests on 21 metals, its reflectance near 633 nm missed the measured one by 4 percentage points in the median, but by 19 to 28 in copper, TiN and AuAl₂, and in an earlier test by 38 in VN."}, "notes": ["The spectrum is that of independent particles, without local fields or spin–orbit coupling. The free electrons' damping isn't calculated, but taken as 0.1 eV. The transitions between bands are smeared by 0.1 eV, and their lifetimes, which would smooth peaks and dips, are left out.", "A reflectance is a flat surface's at normal incidence, and the colour is that of its mirror reflection in daylight. They and ε are means over polarisations. The film is free-standing and has that mean ε, and the sunlight is AM1.5G. The sphere is far smaller than the wavelength, and a value for a range is a mean over photon energy. The dip is the lowest clear local minimum from 390 to 750 nm, and its place is only rough.", "r²SCAN puts the filled d bands of Cu too high, so any transitions from them begin too low, in a true metal by some tenths of an eV.", "The lowest plasmon is taken as the first energy at which ε₁ rises through zero with an ε₂ under 2, or under 5 if that zero is sharp. The strongest peak of energy loss can lie far higher. Over 8 eV ε₁ often grazes zero, so the plasmon can be many eV wide, and another zero could have counted. Its energy hasn't been tested against measurement."], "values": {"unscreened_plasma_energy_of_free_electrons_eV": 3.33, "least_unscreened_plasma_energy_over_polarisations_eV": 2.81, "polarisation_of_plasmon_and_onset": "across c", "lowest_plasmon_eV": 13.68, "interband_onset_eV": null, "reflectance_percent": {"450 nm": 63, "550 nm": 57, "633 nm": 56, "650 nm": 57}, "permittivity_at_633_nm": {"ε1": -0.47, "ε2": 22}, "dip_in_reflectance": {"wavelength_nm": 600, "reflectance_percent": 55}, "interband_ε2": {"0.5 eV": 53, "0.75 eV": 53, "1 eV": 36, "1.25 eV": 36, "1.5 eV": 30, "2 eV": 22, "3 eV": 12, "5 eV": 8.9}, "plasmonic_quality_−ε1/ε2_at_633_nm": 0.02, "colour_CIELAB": {"L*": 81, "a*": -1, "b*": -5, "C*": 5}, "sunlight_absorbed_by_an_opaque_piece_percent": 39, "daylight_through_a_10_nm_film_percent": 18, "width_of_hyperbolic_range_eV": 0.0, "absorption_of_a_small_sphere_in_water_um2_per_um3": {"400 to 700 nm": 13, "700 to 1350 nm": 4.5}, "mean_interband_ε2_from_800_to_2500_nm": 41}, "structure": {"cell": {"a": 3.226, "c": 22.835}, "sites": [["Zr", "2g", 0, 0, 0.1695], ["Zr", "2g", 0, 0, 0.3193], ["Zr", "2h", 0.5, 0.5, 0.0751], ["Zr", "2h", 0.5, 0.5, 0.413], ["Cu", "1a", 0, 0, 0], ["Cu", "2h", 0.5, 0.5, 0.2448], ["Ag", "1b", 0, 0, 0.5]], "relaxed_in": "r²SCAN", "starting_structure": "a guess, made by putting other elements into another crystal's structure, and relaxing or resizing it with learned potentials"}, "ground_state": {"method": "r²SCAN", "program": "dft", "energy_above_hull_meV_per_atom": 0, "magnetic_order": "none"}, "notes_on_the_results": {"notes": ["The free electrons' plasma energy is 3.33 eV (3.6 across c and 2.8 along c). The plasmon is given for light polarised across c, where the crystal conducts best. That polarisation's ε₁ first rises through zero at 0.92 eV, but with an ε₂ of 35 that is too damped to count as a plasmon. The lowest zero that is sharp, or has little loss, is the plasmon at 13.68 eV.", "For light polarised across c, the ε₂ of the transitions between bands is already over 1 at 0.3 eV, the lowest energy that is looked at, so no onset is given. A clear window, in which it stays under 1 just above the plasmon, is looked for only where the plasmon lies under 5 eV.", "At 633 nm, by axis, ε is 3.7 + 22i across c and −8.7 + 24i along c. Depending on the polarisation, it reflects 52% across c and 64% along c, a contrast of 12 points.", "The absorption of a small sphere of it in water has no strong, clear peak between 0.5 and 5 eV, but rises to 58 μm² per μm³ by 5 eV. The sphere's plasmon needs ε₁ near −3.5 and a small ε₂.", "From 1.48 eV to 2.41 eV, ε₁ is negative for one polarisation and positive for another, and that is the widest of several such stretches. But to count as hyperbolic it has to be larger in size than ε₂ in both, and no such range is 0.05 eV wide. Within that stretch it comes nearest at 2.08 eV, where ε is 4.8 + 23i across c and −5.9 + 22i along c."]}, "run_times": {"this_property": ["r²SCAN single point with independent-particle optics (12 atoms, 242 k-points, 197 bands, k·p interpolation between the k-points): 3.1 min on 4 vCPUs (AMD EPYC)."]}}